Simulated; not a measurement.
{"formula": "Ti2Ta2Ir", "space_group": "I4/mmm", "property": "optical response and colour of a metal", "method": {"name": "r²SCAN", "program": "dft", "known_error": "In our tests on 21 metals, its reflectance near 633 nm missed the measured one by 4 percentage points in the median, but by 19 to 28 in copper, TiN and AuAl₂, and in an earlier test by 38 in VN."}, "notes": ["The spectrum is that of independent particles, without local fields or spin–orbit coupling. The free electrons' damping isn't calculated, but taken as 0.1 eV. The transitions between bands are smeared by 0.1 eV, and their lifetimes, which would smooth peaks and dips, are left out.", "A reflectance is a flat surface's at normal incidence, and the colour is that of its mirror reflection in daylight. They and ε are means over polarisations. The film is free-standing and has that mean ε, and the sunlight is AM1.5G. The sphere is far smaller than the wavelength, and a value for a range is a mean over photon energy. The dip is the lowest clear local minimum from 390 to 750 nm, and its place is only rough.", "The lowest plasmon is taken as the first energy at which ε₁ rises through zero with an ε₂ under 2, or under 5 if that zero is sharp. The strongest peak of energy loss can lie far higher. Over 8 eV ε₁ often grazes zero, so the plasmon can be many eV wide, and another zero could have counted. Its energy hasn't been tested against measurement."], "structure": {"cell": {"a": 3.149, "c": 16.509}, "sites": [["Ti", "4e", 0, 0, 0.4059], ["Ta", "4e", 0, 0, 0.1979], ["Ir", "2a", 0, 0, 0]], "relaxed_in": "r²SCAN", "starting_structure": "a calculated one from the Alexandria database"}, "values": {"unscreened_plasma_energy_of_free_electrons_eV": 5.32, "least_unscreened_plasma_energy_over_polarisations_eV": 2.64, "polarisation_of_plasmon_and_onset": "across c", "lowest_plasmon_eV": 13.66, "interband_onset_eV": null, "reflectance_percent": {"450 nm": 50, "550 nm": 56, "633 nm": 62, "650 nm": 64}, "permittivity_at_633_nm": {"ε1": -7.1, "ε2": 21}, "dip_in_reflectance": {"wavelength_nm": 440, "reflectance_percent": 49}, "interband_ε2": {"0.5 eV": 63, "0.75 eV": 54, "1 eV": 54, "1.25 eV": 43, "1.5 eV": 37, "2 eV": 20, "3 eV": 17, "5 eV": 13}, "plasmonic_quality_−ε1/ε2_at_633_nm": 0.34, "colour_CIELAB": {"L*": 80, "a*": 1, "b*": 6, "C*": 6}, "sunlight_absorbed_by_an_opaque_piece_percent": 36, "daylight_through_a_10_nm_film_percent": 22, "width_of_hyperbolic_range_eV": 0.0, "absorption_of_a_small_sphere_in_water_um2_per_um3": {"400 to 700 nm": 14, "700 to 1350 nm": 3.5}, "mean_interband_ε2_from_800_to_2500_nm": 49}, "ground_state": {"method": "r²SCAN", "program": "dft", "energy_above_hull_meV_per_atom": 66, "magnetic_order": "none"}, "notes_on_the_results": {"notes": ["The free electrons' plasma energy is 5.32 eV (6.2 across c and 2.6 along c). The plasmon is given for light polarised across c, where the crystal conducts best. That polarisation's ε₁ first rises through zero at 2.85 eV, but with an ε₂ of 15 that is too damped to count as a plasmon. The lowest zero that is sharp, or has little loss, is the plasmon at 13.66 eV.", "For light polarised across c, the ε₂ of the transitions between bands is already over 1 at 0.3 eV, the lowest energy that is looked at, so no onset is given. A clear window, in which it stays under 1 just above the plasmon, is looked for only where the plasmon lies under 5 eV.", "At 633 nm, depending on the polarisation, it reflects 65% across c and 56% along c, a contrast of 9 points.", "The absorption of a small sphere of it in water has no strong, clear peak between 0.5 and 5 eV, but rises to 41 μm² per μm³ by 5 eV. The sphere's plasmon needs ε₁ near −3.5 and a small ε₂.", "From 2.06 eV to 2.84 eV, ε₁ is negative for one polarisation and positive for another, and that is the widest of several such stretches. But to count as hyperbolic it has to be larger in size than ε₂ in both, and no such range is 0.05 eV wide. Within that stretch it comes nearest at 2.54 eV, where ε is −5.1 + 16i across c and 5.9 + 18i along c."]}, "run_times": {"this_property": ["r²SCAN single point with independent-particle optics (5 atoms, 800 k-points, 400-point k-mesh for the optics, 86 bands, k·p interpolation between the k-points): 47 s on 4 vCPUs (AMD EPYC)."]}}